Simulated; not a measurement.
{"formula": "Sc4CoNi2Au", "space_group": "R-3m", "property": "electric field gradients and quadrupole couplings", "method": {"name": "r²SCAN", "program": "our DFT code", "known_error": "These runs use our DFT code's usual PAW data, as the ground state did."}, "notes": ["The gradients are for atoms at rest. Vzz is the tensor's principal value of largest size. A coupling is the size of eQVzz/h, for the isotope's tabulated quadrupole moment Q (Stone, IAEA, INDC(NDS)-0833, 2021). A site's number counts its element's sites in the structure's order.", "Spin–orbit coupling is left out, which can move the gradients at and beside Au. In our tests it moved some heavy elements' by next to nothing, and Bi's in Bi₂Se₃ by over half.", "The gradients are those of the magnetic state, whose order, uneven filling of the orbitals or slight distortion can give a site a gradient or an asymmetry that the structure's symmetry forbids. Where it makes a site's atoms differ, the largest is given. An NQR line leaves out the hyperfine field of that order, which would split it.", "The remaining notes are on the crystal's structure and ground state.", "r²SCAN puts the magnetic metals Cr, Fe and Co too low in energy beside many of their compounds, so one that has been made can seem unstable, most of all where that element is among its competing phases.", "r²SCAN can give a metal moments that are too large, or that the real one lacks, and can choose the wrong order."], "caution": "Some of these results are doubtful; see the notes after them.", "structure": {"cell": {"a": 4.545, "c": 22.425}, "sites": [["Sc", "6c", 0, 0, 0.1198], ["Sc", "6c", 0, 0, 0.3712], ["Co", "3a", 0, 0, 0], ["Ni", "6c", 0, 0, 0.253], ["Au", "3b", 0, 0, 0.5]], "relaxed_in": "r²SCAN", "starting_structure": "a calculated one from the Alexandria database"}, "values": {"sites": {"Sc1": {"Vzz_1e21_V_per_m2": 0.23, "asymmetry": 0.0, "isotope": "45Sc", "quadrupole_coupling_size_MHz": 1.23, "highest_NQR_line_MHz": 0.263}, "Sc2": {"Vzz_1e21_V_per_m2": -0.23, "asymmetry": 0.0, "isotope": "45Sc", "quadrupole_coupling_size_MHz": 1.23, "highest_NQR_line_MHz": 0.264}, "Co": {"Vzz_1e21_V_per_m2": 1.04, "asymmetry": 0.0, "isotope": "59Co", "quadrupole_coupling_size_MHz": 10.5, "highest_NQR_line_MHz": 2.26}, "Ni": {"Vzz_1e21_V_per_m2": 0.11, "asymmetry": 0.0, "isotope": "61Ni", "quadrupole_coupling_size_MHz": 0.436, "highest_NQR_line_MHz": 0.218}, "Au": {"Vzz_1e21_V_per_m2": -5.33, "asymmetry": 0.0, "Vzz_axis": "along c (towards a neighbouring Sc)", "isotope": "197Au", "quadrupole_coupling_size_MHz": 70.4, "highest_NQR_line_MHz": 35.2}}}, "ground_state": {"method": "r²SCAN", "program": "our DFT code", "energy_above_hull_meV_per_atom": 31, "magnetic_order": "antiferromagnetic"}, "notes_on_the_results": {"notes": ["By Löwdin's projections in our DFT code, Au's d orbitals hold 9.56 electrons, and dxy + dx²−y² − (dxz + dyz)/2 − dz² is 0.00, with z along the axis of Vzz. These counts move charge from anions to cations, so they compare only between sites with like neighbours, and to about 0.03 electron. A positive imbalance makes Vzz more positive, but uneven p orbitals, which aren't counted, often outweigh it.", "The gradient at Au is less sure than the known error says. Those of linear gold(I) were 11 to 38% too small, and those of square-planar gold(III) up to 1.9 mm/s off, most of all where the measured one is near zero.", "The gradient at Ni is less sure than the known error says. In our repeats of gradients over 0.3 × 10²¹ V/m² that passed our other checks, our DFT code's and VASP's sizes differed by over a quarter at 17 of 48 sites of Ni, against 4% of the sites of most other elements.", "At Sc1, Sc2, Co and Ni, a coarser mesh of k-points may change the gradient by up to a quarter, or by 0.04 × 10²¹ V/m² where it is small."]}, "run_times": {"this_property": ["Our DFT code, r²SCAN single point with electric field gradients (16 atoms, 784 k-points, spin-polarised): 2.7 min on 16 vCPUs (Intel Xeon).", "Our DFT code, r²SCAN single point with electric field gradients on a coarser k-mesh as a check (16 atoms, 432 k-points, spin-polarised): 52 s on 16 vCPUs (Intel Xeon).", "Our DFT code, r²SCAN single point (16 atoms, 432 k-points, spin-polarised): 52 s on 16 vCPUs (AMD EPYC).", "Together these used 70 vCPU-minutes."]}}